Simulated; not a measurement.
{"formula": "Sc3Fe2Si3", "space_group": "Cmcm", "property": "vacancy", "of": {"defect": "Si vacancy", "site": ["Si", "8f", 0, 0.1137, 0.0403], "charge": 0}, "method": {"name": "r²SCAN supercell, relaxed in a fixed cell", "program": "dft", "known_error": "In 25 pure metals the vacancy's energy was 0.3 eV from the measured one on average and up to 1.1 eV off; no alloy or metallic compound was checked, and of magnetic compounds only two oxides, whose O vacancies were 0.3 and 0.9 eV too high."}, "notes": ["It is in an antiferromagnetic supercell of 80 atoms that repeats every 9.9 Å.", "In the compound the chemical potential of Si is at most its element's, and wherever it is lower, the vacancy costs less by as much.", "An element's sites are numbered in the order in which the structure lists them.", "The remaining notes are on the crystal's structure and ground state.", "r²SCAN puts the magnetic metals Cr, Fe and Co too low in energy beside many of their compounds, so one that has been made can seem unstable, most of all where that element is among its competing phases.", "r²SCAN can give a metal moments that are too large, or that the real one lacks, and can choose the wrong order."], "values": {"formation_energy_with_its_atom_put_in_its_element_eV": 3.33, "the_same_with_no_atom_moved_eV": 3.52, "element_as": "Si (space group Fd-3m)", "change_of_net_moment_muB": 0.5}, "structure": {"cell": {"a": 3.964, "b": 9.935, "c": 13.013}, "sites": [["Sc", "4c", 0, 0.1347, 0.25], ["Sc", "8f", 0, 0.417, 0.1129], ["Fe", "8f", 0, 0.2849, 0.583], ["Si", "4c", 0, 0.8297, 0.25], ["Si", "8f", 0, 0.1137, 0.0403]], "relaxed_in": "r²SCAN", "starting_structure": "a calculated one from the Materials Project"}, "ground_state": {"method": "r²SCAN", "program": "dft", "energy_above_hull_meV_per_atom": 4, "magnetic_order": "antiferromagnetic"}, "notes_on_the_results": {"notes": ["Of the sites that DFT relaxed, the cheapest is Si2.", "Relaxing moves the nearest atoms: 3 Fe by 0.09 Å inwards on average; 1 Si by 0.02 Å inwards; 1 Sc by 0.12 Å inwards.", "A learned potential (PET-OMat) gave DFT its first guesses, and found no other low minimum by pushing the atoms around this vacancy. Also relaxed: Si1, 0.43 eV higher (its largest move is Sc's 0.10 Å). That comparison is only on the relaxation's coarser k-points."]}, "run_times": {"this_property": ["The learned potential PET-OMat, relaxations of a supercell with a vacancy (79 atoms, 2 defect positions): 67 s on 16 vCPUs (AMD EPYC).", "r²SCAN relaxation in a fixed cell, 3 runs (18 k-points, spin-polarised): from 2.3 min (80 atoms, 4 steps) to 4.3 min (79 atoms, 6 steps) on 16 vCPUs (AMD EPYC), summing to 11 min.", "r²SCAN single point, 4 runs (spin-polarised): from 74 s (16 atoms, 720 k-points) to 11 min (79 atoms, 144 k-points) on 16 vCPUs (AMD EPYC), summing to 16 min.", "r²SCAN single point (16 atoms, 90 k-points, spin-polarised): 50 s on 4 vCPUs (AMD EPYC).", "Together these used 7.6 vCPU-hours.", "Its runs, timed or not, include those on the perfect crystal, but not any shared ones behind its element's energy."]}}